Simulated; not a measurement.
{"material": "amorphous Si₃N₄", "defect": "Zn in place of Si", "method": "These results are calculated by density functional theory, in the hybrid HSE06 unless a key names another functional. The film is modelled by 6 periodic cells, with no surface, which were chosen from 32 for a low energy, a wide gap and few dangling bonds. First learned NEP potentials quenched them from the melt at about 20 K/ps and a chosen density, with springs against gas molecules, and the learned PET-MAD-S 1.6 annealed those. r²SCAN then aged each by keeping whichever of over 100 local disturbances lowered it, and r²SCAN+rVV10 relaxed it to zero stress. Plain r²SCAN then relaxed its atoms once more. Each site is a random Si atom of a cell. The film only relaxes about the defect, and isn't melted or annealed with it, so an impurity that was there during growth may be bonded otherwise. Our plane-wave PAW DFT code relaxed each charge at fixed volume and spin, first in r²SCAN (500 eV) from distorted starts and from the neighbouring charges' structures, and then in HSE06 (450 eV) from the best of those, at Γ. Spin–orbit coupling and zero-point motion are left out. Charged cells have Kumagai and Oba's correction, and vertical levels that of Gake et al., both in our own code, with the film's dielectric constants from perturbation theory in r²SCAN, at Γ in one to three of its cells.", "known_error": "In our tests, mostly on vacancies, H and main-group guests in oxides and nitrides, a site's thermodynamic level in HSE06 moved by 0.05 eV in VASP at the same structures (root mean square), by 0.2 in a cell four times as large, and by 0.2 with 60% more starts, which moved a mean of six sites by 0.1. Most hardly moved, and a few by 1 eV or more. Those starts moved HSE06's vertical levels by 0.4 eV, and formation energies in both HSE06 and r²SCAN by 0.2, apart from two sites in Si₃N₄. Where we compared them, HSE06's gaps of such cells lay from about 1.5 eV under measured ones (SiO₂ and AlN) to about 1 over (Nb₂O₅), so whether a level near an edge is in a real film's gap isn't settled.", "check_against_measurements": "We found no measured level of an identified defect in an amorphous nitride. In HSE06, eleven vertical levels in amorphous oxides were 0.9 eV from measured absorption, photoemission and detrapping energies (root mean square), which misses our bar of 0.6, though an absorption also has the attraction that these leave out. The error in a change was 1.2 eV, against 2.1 for predicting none. HSE06's thermodynamic levels in two silicate glasses failed against redox potentials in melts: under 80% of pairs were in order, and changes were worse than predicting none. A melt compensates each charge and these cells don't, and the errors follow the defect's charge, by about 1 eV for each unit.", "definitions": "A level is the Fermi level at which two relaxed charges are equal in energy, whatever barrier lies between them. A vertical level keeps the atoms of its first charge, and has no attraction between electron and hole. Each method's edges are its own highest filled and lowest empty levels of the same cell with nothing added. They can be tail states, and they and the film's own traps can lie on the miscoordinated atoms that a fast quench leaves. U is the level at which a charge gains an electron less that at which it loses one. It is given only at sites where every carrier is on or beside the defect, and the spin on the Zn changes in both steps with no bond between anions made or broken, so its mean needn't be the difference of the mean levels. A carrier counts as spread if under about half of it lies in a sphere of 15 atoms' volume. So small a cell can't hold a shallow, hydrogen-like state. A state with no unpaired electron is spin-restricted. Each method has its own state of each charge, which is the lowest that it found, except that one with a spread carrier has to be 0.7 eV lower to count, and one with a carrier trapped elsewhere 0.5 eV. Charges that weren't tried can be lower, as the film itself can trap further carriers. A bond is any contact within 0.45 Å of the covalent radii's sum that no third atom bridges at over 80°. Formation energies have the Fermi level at the method's own valence edge, and exchange atoms with hcp Zn and Si. They leave out what the glass itself gained, where undoing the defect shows a gain. If the Zn held all the change, its formal valence would be the charge plus 4. An atom's spin or share is that in its Voronoi cell.", "charges_tried": ["0", "−1", "−2"], "site": "5 of 6", "place_angstrom": [9.41, 7.81, 1.01], "bonds_of_the_Si_that_was_there_in_r2scan": "N at 1.69, N at 1.71, N at 1.78, N at 1.79 Å", "the_host_cells_atoms_by_number_of_bonds_in_r2scan": {"N": {"3": 62, "4": 2}, "Si": {"4": 46, "5": 2}}, "structure_before_relaxing_made_from_the_r2scan_host": {"lattice_angstrom": [[10.525, -0.231, 0.111], [-0.231, 10.888, -0.115], [0.111, -0.115, 10.634]], "positions_angstrom": {"N1": [6.14, 2.13, 5.63], "N2": [4.15, 8.65, 9.41], "N3": [0.0, 9.87, 6.11], "N4": [9.1, 1.1, 1.69], "N5": [2.66, 4.14, 2.03], "N6": [0.7, 3.73, 5.88], "N7": [0.6, 5.98, 2.21], "N8": [2.1, 9.37, 7.78], "N9": [10.3, 8.04, 4.06], "N10": [5.44, 8.87, 4.57], "N11": [0.12, 5.37, 7.87], "N12": [2.52, 6.54, 8.42], "N13": [10.25, 6.74, 10.46], "N14": [2.95, 8.1, 3.12], "N15": [2.86, 10.4, 5.28], "N16": [4.92, 2.4, 8.09], "N17": [0.61, 7.28, 6.35], "N18": [9.26, -0.08, 9.71], "N19": [9.66, 2.34, 9.97], "N20": [4.09, 3.38, 10.2], "N21": [3.01, 10.22, 1.38], "N22": [3.93, 6.18, 0.25], "N23": [1.98, 7.76, 0.43], "N24": [7.97, 9.68, 3.12], "N25": [8.22, 8.2, 5.68], "N26": [0.35, 0.19, 3.72], "N27": [6.12, 10.61, 1.55], "N28": [1.26, 1.12, 6.49], "N29": [5.15, 4.62, 6.05], "N30": [10.47, 2.83, 3.38], "N31": [7.03, 5.16, 3.85], "N32": [1.1, 1.26, 0.99], "N33": [8.49, 5.02, 9.68], "N34": [3.44, 2.35, 5.84], "N35": [2.41, 1.85, 3.49], "N36": [1.78, 5.57, 4.56], "N37": [8.13, 8.81, 0.47], "N38": [6.83, 9.54, 8.66], "N39": [6.42, 5.4, 0.99], "N40": [5.69, 7.95, 1.97], "N41": [5.95, 7.3, 7.39], "N42": [8.55, 3.98, 1.61], "N43": [3.24, 7.78, 5.89], "N44": [8.38, 3.35, 5.62], "N45": [6.32, 7.19, 10.03], "N46": [8.67, 6.76, 2.26], "N47": [4.72, 10.14, 7.23], "N48": [7.15, 2.58, 10.06], "N49": [4.84, 0.74, 3.73], "N50": [4.03, 1.66, 1.36], "N51": [7.44, 1.88, 3.26], "N52": [3.21, 0.65, 9.47], "N53": [7.64, 5.71, 6.67], "N54": [7.04, 10.66, 5.75], "N55": [5.97, 4.81, 8.76], "N56": [2.23, 3.36, 8.13], "N57": [9.67, 5.49, 4.77], "N58": [7.55, 1.21, 7.78], "N59": [4.93, 3.42, 3.47], "N60": [4.44, 6.27, 3.86], "N61": [1.66, 4.91, 10.36], "N62": [8.75, 7.65, 8.43], "N63": [0.15, 9.09, 1.59], "N64": [9.34, 1.27, 5.51], "Si65": [6.0, 5.54, 7.22], "Si66": [1.6, 10.38, 6.49], "Si67": [8.34, 9.19, 9.41], "Si68": [9.95, 9.41, 3.14], "Si69": [3.11, 4.68, 0.42], "Si70": [2.07, 8.8, 1.75], "Si71": [3.39, 1.04, 4.69], "Si72": [2.76, 0.76, 0.57], "Si73": [5.68, 3.25, 9.38], "Si74": [6.94, 5.61, 9.91], "Si75": [6.44, 10.62, 7.35], "Si76": [1.4, 4.75, 3.05], "Si77": [4.68, 0.23, 2.08], "Si78": [8.56, 3.54, 10.53], "Si79": [7.62, 5.35, 2.2], "Si80": [7.73, 0.42, 2.46], "Si81": [8.31, 1.43, 9.26], "Si82": [0.03, 0.45, 5.46], "Si83": [3.52, 10.02, 8.53], "Si84": [10.05, 1.04, 0.24], "Si85": [0.92, 6.4, 0.55], "Si86": [4.72, 7.88, 3.34], "Si87": [3.43, 2.38, 8.95], "Si88": [5.4, 6.75, 0.8], "Si89": [5.9, 2.08, 3.99], "Si90": [7.67, 7.37, 7.05], "Si91": [4.92, 2.91, 6.47], "Si92": [7.75, 1.63, 6.09], "Si93": [7.14, 9.31, 4.81], "Si94": [3.21, 7.25, 9.87], "Si95": [9.61, 6.15, 8.97], "Si96": [9.91, 2.84, 5.18], "Si97": [3.59, 2.8, 2.58], "Si98": [4.15, 9.3, 5.74], "Si99": [8.1, 4.95, 5.23], "Si100": [0.47, 5.53, 5.91], "Si101": [5.34, 4.91, 4.3], "Si102": [8.87, 2.61, 2.54], "Si103": [2.08, 7.7, 7.17], "Si104": [0.91, 1.52, 2.78], "Si105": [9.96, 6.51, 3.39], "Si106": [2.89, 6.87, 4.43], "Si107": [6.92, 9.07, 1.65], "Si108": [1.61, 4.97, 8.63], "Si109": [10.02, 8.13, 5.72], "Si110": [5.72, 8.21, 8.82], "Si111": [1.89, 2.71, 6.55], "Zn112": [9.41, 7.81, 1.01]}}, "gap_in_hse06_ev": 4.1, "gap_in_r2scan_ev": 3.12, "levels": [{"charges": "0/−1", "above_valence_edge_in_hse06_ev": 0.72, "below_conduction_edge_in_hse06_ev": 3.39, "above_valence_edge_in_r2scan_ev": -0.25, "notes_on_hse06": ["Here the spin changes on the atoms beside the Zn, and hardly on the Zn itself."]}, {"charges": "−1/−2", "above_valence_edge_in_hse06_ev": 1.39, "below_conduction_edge_in_hse06_ev": 2.71, "above_valence_edge_in_r2scan_ev": 0.92, "notes_on_hse06": ["Here the spin changes on the atoms beside the Zn, and hardly on the Zn itself."]}], "vertical_levels": [{"from_charge": "−1", "to_charge": "−2", "above_valence_edge_in_hse06_ev": 2.38, "below_conduction_edge_in_hse06_ev": 1.73}], "states_in_hse06": [{"charge": "0", "unpaired_electrons": 0, "carriers": "on or beside the defect", "lowest_of_the_charges_tried_at_fermi_levels": "below 0.72 eV", "formation_energy_in_r2scan_ev": 4.87, "bonds_of_the_added_Zn": "N at 1.89, N at 1.99, N at 2.08, N at 2.16 Å", "new_bonds_between_anions": ["N37–N45 at 1.50 Å"], "other_minima": [{"uncorrected_energy_over_this_in_hse06_ev": 0.04, "unpaired_electrons": 2, "carriers": "some trapped elsewhere in the film"}, {"uncorrected_energy_over_this_in_hse06_ev": 0.49, "unpaired_electrons": 0}], "unpaired_electrons_tried_in_either_method": [0, 2], "starts": {"HSE06": 3, "r²SCAN": 17}, "largest_force_ev_per_angstrom": 0.024, "relaxed_positions_of_atoms_that_moved_over_0.15_angstrom": {"N13": [10.43, 6.76, 10.24], "N18": [9.19, -0.21, 9.86], "N22": [4.05, 6.19, 0.1], "N37": [7.47, 8.45, 0.14], "N38": [6.87, 9.52, 8.51], "N45": [6.59, 7.39, 10.16], "N46": [8.53, 6.69, 2.4], "N63": [0.34, 9.26, 1.56], "Si68": [10.11, 9.41, 3.09]}}, {"charge": "−1", "unpaired_electrons": 1, "carriers": "on or beside the defect", "lowest_of_the_charges_tried_at_fermi_levels": "above 0.72 eV and below 1.39 eV", "formation_energy_in_r2scan_ev": 4.62, "correction_included_in_hse06_ev": 0.19, "bonds_of_the_added_Zn": "N at 1.90, N at 1.92, N at 2.02, N at 2.03 Å", "atoms_with_most_spin": [{"atom": "N13", "spin": 0.61, "from_the_added_atom_angstrom": 1.9, "bonds": "Si at 1.68, Si at 1.71, Zn at 1.92 Å"}, {"atom": "N23", "spin": 0.17, "from_the_added_atom_angstrom": 3.1, "bonds": "Si at 1.70, Si at 1.73, Si at 1.75 Å"}, {"atom": "N33", "spin": 0.14, "from_the_added_atom_angstrom": 3.4, "bonds": "Si at 1.69, Si at 1.74, Si at 1.75 Å"}], "other_minima": [{"uncorrected_energy_over_this_in_hse06_ev": 0.49, "unpaired_electrons": 1}], "unpaired_electrons_tried_in_either_method": [1], "starts": {"HSE06": 3, "r²SCAN": 11}, "largest_force_ev_per_angstrom": 0.022, "relaxed_positions_of_atoms_that_moved_over_0.15_angstrom": {"N13": [10.35, 6.63, 10.33], "N37": [8.0, 9.0, 0.43], "N46": [8.54, 6.68, 2.4], "N63": [0.37, 9.28, 1.62]}}, {"charge": "−2", "unpaired_electrons": 0, "lowest_of_the_charges_tried_at_fermi_levels": "above 1.39 eV", "formation_energy_in_r2scan_ev": 5.54, "correction_included_in_hse06_ev": 0.78, "bonds_of_the_added_Zn": "N at 1.89, N at 1.91, N at 2.06, N at 2.06 Å", "unpaired_electrons_tried_in_either_method": [0], "starts": {"HSE06": 1, "r²SCAN": 7}, "largest_force_ev_per_angstrom": 0.022, "relaxed_positions_of_atoms_that_moved_over_0.15_angstrom": {"N13": [10.42, 6.71, 10.26], "N37": [8.01, 9.0, 0.43], "N46": [8.54, 6.69, 2.39], "N63": [0.4, 9.28, 1.64]}}]}